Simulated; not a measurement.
{"formula": "SrSe", "space_group": "Fm-3m", "property": "a first look at the mean thermal expansion and, from orthorhombic up, each axis's", "method": {"name": "quasi-harmonic phonons in a learned potential, starting from the crystal as relaxed in r²SCAN+rVV10", "program": "the learned potential PET-MAD", "settings": {"potential": "PET-MAD"}, "run_in": "PET-MAD", "by_quantity": ["bulk modulus: PET-MAD, Reuss's bound at 300 K, on a structure that the potential relaxed and DFT didn't", "Grüneisen parameter, linear thermal expansion: PET-MAD, quasi-harmonic to first order, on a structure that the potential relaxed and DFT didn't, at 300 K", "heat capacity: PET-MAD, quasi-harmonic to first order, at constant pressure, on a structure that the potential relaxed and DFT didn't, at 300 K", "mean linear thermal expansion: PET-MAD, quasi-harmonic to first order, on a structure that the potential relaxed and DFT didn't"], "in_general": "The potential, not DFT, relaxes the crystal, whose phonons are calculated with it pulled and pushed. Grüneisen's relation gives the expansion, at the volume of 0 K. A potential's phonons can change erratically with strain. Which axis expands most is often wrong. The potential gives the forces and stresses. Our own scripts relax the crystal and take its compliance and force constants by finite differences, phonopy interpolates those, and the scripts sum over the modes.", "caveats": ["This first-order formula was chosen here over the full quasi-harmonic one because it matched measured expansions better, and this crystal may have been among those compared."]}, "structure": {"cell": {"a": 6.242}, "sites": [["Sr", "4a", 0, 0, 0], ["Se", "4b", 0.5, 0.5, 0.5]], "relaxed_in": "r²SCAN+rVV10", "starting_structure": "a measured one from the Crystallography Open Database"}, "values": {"mean_linear_thermal_expansion_at_300_K_by_a_learned_potential_in_10⁻⁶/K": 14.1, "mean_linear_thermal_expansion_from_300_to_1000_K_by_a_learned_potential_in_10⁻⁶/K": 14.4, "mean_Grüneisen_parameter_at_300_K_by_a_learned_potential": 1.44, "thermal_pressure_coefficient_at_300_K_by_a_learned_potential_in_MPa/K": 1.87, "Reuss_bulk_modulus_at_300_K_by_a_learned_potential_in_GPa": "42.8 (and 44.7 at 0 K without vibrations)", "heat_capacity_at_constant_pressure_at_300_K_by_a_learned_potential_in_J/(K·mol_of_atoms)": 24.7, "thermal_expansion_along_a_at_300_K_by_a_learned_potential_in_10⁻⁶/K": 14.1, "thermal_expansion_along_b_at_300_K_by_a_learned_potential_in_10⁻⁶/K": 14.1, "thermal_expansion_along_c_at_300_K_by_a_learned_potential_in_10⁻⁶/K": 14.1}, "notes_on_the_results": {"notes": ["Thermal expansion, quasi-harmonic to first order, in the learned potential PET-MAD, which learned r²SCAN. The potential itself relaxed the crystal, to 30.81 Å³ per atom, and every value here is for that structure, which DFT didn't relax. The phonons are on a dense mesh, with the crystal pulled and pushed a little. It leaves out electrons, spins, defects, melting and other changes of phase, and any anharmonicity beyond the modes' shift with strain.", "At 300 K the mean linear coefficient is 14.1 × 10⁻⁶/K. The mean coefficient is 11.2 at 100 K, 13.6 at 200 K, 14.3 at 400 K, 14.4 at 500 K, 14.5 at 700 K and 14.5 at 1000 K, and averages 14.4 from 300 to 1000 K. The modes and the stiffness are kept as at 0 K, so a real crystal's coefficient usually rises further when hot.", "At 300 K the coefficient is the mean Grüneisen parameter, 1.44, times the heat capacity, 1.30 J/(K cm³), over three times the bulk modulus, 44.1 GPa by Reuss's bound, all at the volume that zero-point motion gives at 0 K. The first two multiply to the thermal pressure coefficient, by which the pressure rises at fixed volume: 1.87 MPa/K.", "The lowest third of the modes, at 79 cm⁻¹ on average and with 62% of their kinetic energy on Sr, have a Grüneisen parameter of 0.90, and add 3.0 × 10⁻⁶/K to the mean coefficient. For the middle third (122 cm⁻¹, 61% on Se) those are 1.66 and 5.4, and for the highest (152 cm⁻¹, 51% on Se) 1.77 and 5.7.", "Zero-point motion changes the static crystal's volume by +0.39%, and warming to 300 K by a further +0.96%. That takes the bulk modulus from the static crystal's 44.7 GPa to 42.8. The heat capacity at 300 K is 24.2 J/(K·mol of atoms) at constant volume, and 24.7 at constant pressure."]}, "run_times": {"this_calculation": ["The learned potential PET-MAD, relaxation (2 atoms): 11 s on 4 vCPUs (AMD EPYC).", "The learned potential PET-MAD, relaxation, and quasi-harmonic phonons in supercells (2-atom unit cell): 27 s on 4 vCPUs (AMD EPYC).", "Together these used 2.5 vCPU-minutes."]}}